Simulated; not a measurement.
{"formula": "Ba2PdNbO6", "space_group": "Fm-3m", "property": "magnetic ordering temperature, exchange couplings and magnons", "method": {"name": "r²SCAN linear response, with a classical Monte Carlo", "program": "The DFT code and UppASD 6.0.2"}, "notes": ["These values belong to the calculated collinear order, which may well not be the real one, and another order would have others.", "The spins are turned slightly, with all the electrons free to relax, and the energy is mapped on E = −Σ J e·e over pairs of unit vectors, so a positive J favours parallel spins.", "The Curie–Weiss temperature is much rougher than an ordering temperature, and can have the wrong sign where couplings compete.", "A coupling's neighbours are the number of such pairs that an atom of its first site has, on average.", "The remaining notes are on the crystal's structure and ground state.", "Without a U, r²SCAN can turn an insulating oxide or halide with moments into a metal.", "r²SCAN can give a metal moments that are too large, or that the real one lacks, and can choose the wrong order."], "caution": "Some of these results are doubtful; see the notes after them.", "structure": {"cell": {"a": 8.189}, "sites": [["Ba", "8c", 0.25, 0.25, 0.25], ["Pd", "4a", 0, 0, 0], ["Nb", "4b", 0.5, 0.5, 0.5], ["O", "24e", 0.2576, 0, 0]], "relaxed_in": "r²SCAN", "starting_structure": "a calculated one from the Alexandria database"}, "values": {"neel_temperature_K": 196, "mean_field_temperature_K": 329, "curie_weiss_temperature_K": 249, "model_keeps_the_order": true, "magnon_bandwidth_meV": 499, "mean_spins_with_what_they_induce_μB": {"Pd": 0.96}, "chief_couplings": [{"pair": "Pd–Pd", "distance_Å": 5.79, "neighbours": 8, "spins": "opposed", "J_meV": -1.1}, {"pair": "Pd–Pd", "distance_Å": 5.79, "neighbours": 4, "spins": "parallel", "J_meV": -0.7}, {"pair": "Pd–Pd", "distance_Å": 8.19, "neighbours": 6, "spins": "parallel", "J_meV": 19.1}, {"pair": "Pd–Pd", "distance_Å": 11.58, "neighbours": 12, "spins": "parallel", "J_meV": -2.4}, {"pair": "Pd–Pd", "distance_Å": 12.95, "neighbours": 8, "spins": "parallel", "J_meV": -0.7}, {"pair": "Pd–Pd", "distance_Å": 12.95, "neighbours": 16, "spins": "opposed", "J_meV": -0.1}, {"pair": "Pd–Pd", "distance_Å": 16.38, "neighbours": 4, "spins": "parallel", "J_meV": -2.5}, {"pair": "Pd–Pd", "distance_Å": 16.38, "neighbours": 2, "spins": "parallel", "J_meV": -1.7}]}, "ground_state": {"method": "r²SCAN", "program": "dft", "energy_above_hull_meV_per_atom": 45, "magnetic_order": "antiferromagnetic"}, "notes_on_the_results": {"notes": ["An oxide or a halide without a gap is often a false metal, whose couplings can be far from the real crystal's.", "In this calculation it is a metal.", "All of one atom's couplings add up to: Pd +81.7 meV. In such a sum each counts as positive where it favours this order. The model fades them out between 12 and 24 Å, and each sum is of the faded ones, though the chief couplings are given whole. Pairs that the crystal's symmetry relates have different couplings in this order, which no Heisenberg model on a rigid lattice would give. The couplings are therefore averaged, and then add up to: Pd +85.0 meV. In the model, parallel spins lie 10 meV per spin above this order, with the structure held.", "In the model this order is stable against every small turn, so no spiral, canting or other order lies lower. That is for the averaged couplings. With those that were calculated, a small turn lowers this order's energy. But the DFT code, with all the couplings that its k-mesh gives and none faded out, warned that the order is unstable. So it is doubtful that the order holds, though the model keeps it.", "Moments this small change their size as they turn, which the model leaves out, so the temperatures may be wrong by a factor of two or more. Couplings that oppose this order cancel 35% of those that favour it. The Monte Carlo's figure is sensitive to errors in that share.", "The magnons are from linear spin-wave theory without anisotropy, and long waves travel at 34 km/s in the fastest direction. The long waves' speed in the slowest direction couldn't be settled. But the long waves depend too much on distant couplings for that to be given as a value. The higher magnons would be broadened by the electrons' spin flips. The model holds these small moments at a fixed size, so its magnons may be far off.", "The response is on a k-mesh of 432 points, with a smearing of 0.1 eV.", "A metal's distant couplings converge slowly. In our test on 142 metals of up to 16 atoms, by the force theorem, a k-mesh 1.5 times as fine, with the couplings faded out by 36 Å, changed the mean-field temperature by a median 1%. It changed those stiffnesses and magnon speeds that we would give as values by a median 3%, and one in ten by over 14%, and it reversed the order's stability against small turns in 9 of the metals.", "The remaining notes are on the crystal's structure and ground state.", "The Pd ions lie on a symmetry axis and, by a rough count from the net moment, may have their d level partly filled, and no run started from a Jahn–Teller distortion that alternates from ion to ion. So r²SCAN could have missed a gap that needs such a distortion, or an order of the orbitals or charges."]}, "run_times": {"this_property": ["r²SCAN single point (20 atoms, 64 k-points, spin-polarised, light settings): 22 s on 4 vCPUs (Intel Xeon).", "r²SCAN single point with exchange couplings (20 atoms, 432 k-points, spin-polarised): 3.3 min on 16 vCPUs (Intel Xeon).", "UppASD, classical Heisenberg Monte Carlo temperature scan with the model's ground state and spin waves (2 spins and 428 couplings per cell, supercells of some thousands of spins): 4.2 min on 2 vCPUs (AMD EPYC).", "Together these used 62 vCPU-minutes."]}}